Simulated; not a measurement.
{"formula": "La4GaTe3", "space_group": "P2/c", "property": "Bader charges", "method": {"name": "r²SCAN+rVV10, with Bader's analysis of the density", "program": "our DFT code", "known_error": "In our tests on over 100 crystals, our DFT code's and VASP's mean charges of an element differed by 0.01 e in the median, and by about 0.3 e at most, in perchlorates, where our DFT code's match a calculation with all the electrons."}, "notes": ["A Bader charge is not an oxidation state: in a salt it's usually smaller, and in an alloy it also counts how the atoms share the space.", "Our own script averages the atoms' charges, and gives any maximum of the density on a bond between two like atoms of a non-metal or metalloid to those atoms.", "Electrons between the atoms, as in an electride, count as an atom's unless the density has a maximum there.", "The values leave out spin–orbit coupling."], "structure": {"cell": {"a": 7.922, "b": 9.12, "c": 7.851, "beta": 109.46}, "sites": [["La", "4g", 0.2334, 0.1162, 0.0009], ["La", "4g", 0.2392, 0.3618, 0.4878], ["Ga", "2e", 0, 0.1277, 0.25], ["Te", "2e", 0, 0.6234, 0.25], ["Te", "2f", 0.5, 0.3779, 0.25], ["Te", "2f", 0.5, 0.8741, 0.25]], "relaxed_in": "r²SCAN+rVV10", "starting_structure": "a calculated one from the Alexandria database"}, "values": {"mean_charges_e": {"La": 1.5, "Ga": -1.86, "Te": -1.38}, "mean_basin_volumes_Å3": {"La": 25.1, "Ga": 38.3, "Te": 42.9}}, "ground_state": {"method": "r²SCAN+rVV10", "program": "our DFT code", "energy_above_hull_meV_per_atom": 10, "magnetic_order": "none"}, "run_times": {"this_property": ["Our DFT code, r²SCAN+rVV10 single point with Bader charges (16 atoms, 180 k-points): 38 s on 16 vCPUs (AMD EPYC)."]}}